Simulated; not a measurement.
{"formula": "La2SiO5", "space_group": "P2_1/c", "property": "barrier to an ion's migration", "of": {"ion": "La", "charge": 3, "mechanism": "vacancy", "path": "the easiest"}, "method": {"name": "r²SCAN in a supercell, on paths from nudged elastic bands in the learned potential PET-MAD", "program": "The DFT code, with UPET 0.3.1 and ASE 3.30 for the paths"}, "notes": ["The barrier is the least energy, above the lowest form of one isolated vacancy, at which the hops that were found join into an endless path. The energy to make the vacancy, its binding to other defects, and zero-point motion are left out.", "The supercell has 64 atoms and repeats every 9.7 Å, with the crystal's lattice held. The vacancy is made by removing La³⁺, against a uniform background charge, so no polaron goes with it. A real vacancy may take a lower charge than that.", "The potential's own values come from structures that the learned potential PET-MAD relaxed and DFT didn't. The potential was trained on r²SCAN, and has no notion of charge.", "The limiting hop is that of DFT's path, and needn't be the one that sets the potential's own barrier.", "An element's sites are numbered in the order in which the structure lists them.", "Fixed settings of the search for hops, unless a run says otherwise: BFGS relaxes the defect's forms to 0.015 eV/Å or for 150 steps, whichever comes first. A band starts with 5 to 9 images between its ends, and has springs of 1 eV/Å² and the improved tangent. FIRE moves it to 0.3 eV/Å or for 25 steps, and then, with its top image climbing and looser limits for the others, to 0.04 eV/Å or for 80 steps. A band that passes a resting place is split there. A top image that hasn't settled is then moved on its own, by BFGS. A hop is given up if its ends relax to other places, if over 0.12 eV/Å is left on its top image, or if an atom jumps over 2.2 Å between images. In a larger cell BFGS relaxes each form and saddle to 0.01 eV/Å or for 110 steps, with a saddle kept from moving along its band. Any band still running 120 minutes into the search is stopped, and so is any relaxation at 180 minutes.", "Fixed settings of DFT's correction of a hop: it takes up to 10 quasi-Newton steps, which start from the potential's force constants and move no atom over 0.2 Å. They end once the next is predicted to change the energy by under 0.02 eV, or 0.06 after the last that is allowed, and that change is added. A saddle whose first forces reach 0.15 eV/Å (rms) is also tested by a step off it, if any step is left.", "The remaining notes are on the crystal's structure and ground state.", "The gap in r²SCAN is typically 20 to 30% too narrow, by our tests."], "caution": "Some of these results are doubtful; see the notes after them.", "values": {"barrier_eV": 2.2, "path_crosses_the_crystal": "along a", "hops_calculated_in_DFT": [{"between": "La1 and La2", "length_Å": 4.27, "saddle_above_the_lowest_form_eV": 1.87}, {"between": "La2 and La2", "length_Å": 3.66, "saddle_above_the_lowest_form_eV": 2.03}, {"between": "La1 and La1", "length_Å": 3.73, "saddle_above_the_lowest_form_eV": 2.2}, {"between": "La2 and La2", "length_Å": 3.79, "direction": "in the bc plane", "saddle_above_the_lowest_form_eV": 2.22}, {"between": "La1 and La2", "length_Å": 3.96, "saddle_above_the_lowest_form_eV": 2.62}, {"between": "La1 and La1", "length_Å": 3.81, "saddle_above_the_lowest_form_eV": 2.79}], "energy_above_the_lowest_form_eV": {"La1": 0.0, "La2": 0.31}, "neighbours_of_the_moving_ion": {"at_the_limiting_saddle": "2 O at 2.19 Å", "nearest_other_atom_there": "O at 2.61 Å", "nearest_O_there_had_they_not_moved": "1.53 Å", "nearest_O_when_it_is_on_its_lattice_site": "7 at 2.39 to 2.64 Å"}, "by_the_learned_potential_alone": {"barrier_without_size_correction_eV": 1.98, "energies_along_the_limiting_hop_without_size_correction_eV": [0.0, 0.32, 1.02, 1.72, 2.04, 1.8, 1.18, 0.38, 0.0], "limiting_hop_bows_by_Å": 0.1}}, "structure": {"cell": {"a": 9.307, "b": 7.591, "c": 7.023, "beta": 108.86}, "sites": [["La", "4e", 0.0106, 0.125, 0.233], ["La", "4e", 0.3895, 0.1566, 0.0947], ["Si", "4e", 0.299, 0.5755, 0.0421], ["O", "4e", 0.112, 0.1269, 0.9531], ["O", "4e", 0.1207, 0.6313, 0.9944], ["O", "4e", 0.2916, 0.0725, 0.3674], ["O", "4e", 0.3656, 0.0372, 0.7515], ["O", "4e", 0.4087, 0.7412, 0.0529]], "relaxed_in": "r²SCAN", "starting_structure": "a calculated one from the Materials Project"}, "ground_state": {"method": "r²SCAN", "program": "dft", "energy_above_hull_meV_per_atom": 0, "magnetic_order": "none"}, "notes_on_the_results": {"notes": ["As the potential relaxes it in this supercell, without DFT, the vacancy is lowest at La1. It is 0.28 eV higher at La2.", "The barrier isn't corrected for the strain between the defect and its periodic copies, which is often worth 0.1 eV. The potential's correction, from a cell of 320 atoms (16.0 Å), wasn't applied, since its energies, on structures that it relaxed and DFT didn't, shift there against each other by up to 0.72 eV, which is more than strain would explain, so the cell's size may matter more than usual. By a sum over point charges, the charge's interaction with its copies makes the barrier too high by about 2.2 eV divided by the static permittivity, which wasn't calculated.", "On the potential's vacancy and saddle, r²SCAN found forces of 0.24 eV/Å (rms). Relaxing them in r²SCAN moved atoms by up to 0.08 Å. That took 1 step for the vacancy and 1 step for the saddle.", "By the potential alone, on structures that it relaxed and with its size corrections, joining hops into one network in the bc plane takes 0.06 eV more than its own easiest path.", "Joining hops into one network in all three directions takes 2.22 eV, by a calculation that rests partly on structures which only the potential relaxed.", "In the supercell the potential has 1.98 eV for the saddle that limits its own easiest path, and on the same structures, with no atom moved, a second potential, PET-OMat, has 2.03 eV.", "The search follows a limited number of forms and hops, and can miss a lower path. Of 12 candidate hops, 6 were followed to a saddle.", "The remaining notes are on the crystal's structure and ground state.", "Learned potentials relaxed some other structures of this formula and put them higher, and DFT didn't calculate them, so one may still be lower."]}, "run_times": {"this_property": ["The learned potential PET-MAD, relaxations and nudged elastic bands for a vacancy's hops (63 atoms, at least 6 paths, minima and saddles relaxed again with 319 atoms): 8.1 min on 16 vCPUs (AMD EPYC).", "The learned potential PET-MAD, finite-difference Hessian to precondition DFT's steps, 8 runs (63 atoms): 35 to 42 s each on 4 vCPUs (AMD EPYC), summing to 5.2 min.", "r²SCAN single point, 30 runs (63 atoms, 1 k-point, charged cell): 14 to 23 s each on 4 vCPUs (AMD EPYC), summing to 9.5 min.", "Together these used 3.1 vCPU-hours."]}}